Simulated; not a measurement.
{"material": "amorphous Ti₅₁Nb₃₂Ta₁₇ oxide", "family": "optical oxide films and glasses", "design": {"base": "Ti", "second": "Ta", "second_percent": 17, "third": "Nb", "third_percent": 32, "fourth": null, "fourth_percent": 0}, "nominal_atomic_percent": {"Nb": 9.86, "O": 69.18, "Ta": 5.24, "Ti": 15.72}, "method": "One cell of this glass, which learned potentials quenched from the melt and DFT then relaxed. One cell's values scatter about the glass's. Springs kept the hot anions from pairing. So fast a quench leaves more disorder than a real glass has, and the composition may really crystallise or unmix. VASP then calculated the cells in r²SCAN+rVV10 at one k-point, without spin. A cell counts as relaxed if no force is over 0.15 eV/Å. A learned potential proposes how the ions follow a strain or a field, and directions in which it slides are pinned. That can leave one cell's modulus a fifth too high. The moduli are Voigt's averages, an upper bound. Neighbours are counted within 1.32 times the cation's usual distance to its three nearest anions, and their means are over the cations. The mean bond length averages each kind of bond's median. The formation energy is from the elements' crystals and molecules, whose runs had their own cutoff and k-meshes, with no correction. The electrons' responses are plain r²SCAN's. The spectrum is of independent electrons on a finer mesh, with the empty bands raised by HSE06's shift. Tauc's line is fitted where α is 30,000 to 200,000 per cm, and no gap is given where it ends well below the cells' lowest transitions. The index is at 633 nm, from ε∞ in a finite field, with that spectrum's dispersion.", "check_against_measurements": {"summary": "Against measurements on dense films and bulk glasses of oxides and oxynitrides, this method's mean error, and its root-mean-square error in a change, were: density 1% low and 5% (45 cases); Young's modulus 18% low and 21% (29 cases); index 1% high and 3% (34 cases); dielectric constant κ 3% low and 37% (76 cases); Tauc gap 13% low and 23% (31 cases, and 1 with no value). Over amorphous materials of all sorts, they were 1% high and 2% for 50 bond lengths, and 1% high and 13% for 53 coordination numbers. No formation energy or thermal conductivity was compared.", "properties": {"density": {"bar": "met", "least_change_taken_as_resolved": "12%"}, "Young's modulus": {"bar": "missed, with an error in a change of 21% (23% among films), against a bar of 11% and 64% for predicting no change", "least_change_taken_as_resolved": "26%"}, "refractive index": {"bar": "missed, with an error in a change of 4.1% among films, against a bar of 3.5% and 19% for predicting no change", "least_change_taken_as_resolved": "7%"}, "dielectric constant κ": {"bar": "missed, with an error in a change of 37% (45% among films), against a bar of 15% and 90% for predicting no change", "least_change_taken_as_resolved": "57%"}, "Tauc gap": {"bar": "missed, with an error in a change of 23%, against a bar of 9% and 39% for predicting no change", "least_change_taken_as_resolved": "26%"}, "mean bond length": {"bar": "missed, with an error in a change of 2.7% among films, against a bar of 2% and 22% for predicting no change", "least_change_taken_as_resolved": "4%"}, "mean coordination number": {"bar": "missed, with an error in a change of 13% (15% among films), against a bar of 10% and 69% for predicting no change", "least_change_taken_as_resolved": "17%"}}}, "atoms_in_the_cell": {"Nb": 9, "O": 67, "Ta": 5, "Ti": 16}, "density_g_per_cm3": 4.81, "youngs_modulus_gpa": 100.666, "mean_coordination": 5.667, "mean_bond_length_angstrom": 1.951, "formation_energy_ev_per_atom": -3.084, "static_dielectric_constant": 28.947, "refractive_index": 2.296, "tauc_gap_ev": 4.108, "bulk_modulus_gpa": 89.997, "shear_modulus_gpa": 38.317, "electronic_dielectric_constant": 4.977, "hse06_gap_between_levels_at_gamma_ev": 4.171, "failures": [], "structure_from_the_learned_potential": {"cubic_cell_side_angstrom": 10.759, "positions_angstrom": {"Nb": [[4.505, 8.805, 3.368], [6.457, 6.383, 8.463], [8.331, 1.011, 6.159], [0.246, 8.691, 3.539], [2.749, 6.209, 2.185], [7.295, 8.056, 5.82], [6.327, 0.378, 8.76], [3.419, 2.834, 1.683], [8.067, 8.854, 0.203]], "O": [[0.117, 9.546, 7.218], [1.908, 2.845, 0.316], [2.016, 0.195, 0.204], [1.034, 4.747, 8.886], [10.082, 0.876, 0.005], [3.688, 8.684, 10.432], [4.608, 3.028, 0.346], [6.045, 9.323, 2.575], [3.255, 9.436, 2.228], [8.035, 5.676, 9.443], [6.166, 0.557, 6.648], [7.674, 2.704, 6.679], [3.154, 0.771, 6.434], [2.299, 7.156, 8.024], [6.08, 4.486, 7.895], [8.222, 9.708, 6.33], [0.009, 4.071, 4.664], [1.1, 0.535, 5.082], [8.167, 0.704, 8.381], [2.228, 1.42, 2.556], [9.57, 9.736, 3.968], [8.237, 4.783, 4.845], [9.187, 9.122, 9.537], [6.705, 10.238, 10.296], [4.009, 10.485, 4.382], [9.233, 7.328, 6.152], [7.109, 0.502, 4.251], [0.958, 1.43, 8.826], [0.606, 10.059, 2.046], [7.683, 8.019, 4.029], [3.633, 4.529, 2.449], [6.579, 7.665, 10.648], [1.106, 8.316, 10.239], [6.566, 6.28, 6.392], [9.21, 4.748, 2.271], [10.411, 6.951, 8.484], [1.482, 2.916, 7.013], [4.597, 7.19, 1.863], [9.465, 4.876, 7.113], [10.628, 5.79, 10.714], [5.877, 2.059, 9.198], [4.853, 7.301, 8.652], [3.207, 5.326, 5.983], [3.344, 7.148, 4.025], [5.405, 5.427, 10.156], [0.879, 6.02, 5.901], [9.104, 7.614, 1.259], [9.571, 3.192, 9.385], [2.225, 10.062, 8.311], [2.782, 6.252, 0.254], [1.266, 7.665, 2.052], [1.347, 8.479, 4.976], [5.619, 8.869, 5.311], [8.314, 10.127, 1.609], [10.084, 1.155, 7.071], [4.748, 1.876, 2.723], [10.448, 2.232, 2.348], [9.189, 1.822, 4.754], [7.627, 2.764, 2.759], [2.734, 2.936, 4.59], [5.826, 3.384, 4.916], [7.518, 7.926, 7.974], [1.173, 5.214, 2.404], [3.472, 3.496, 8.743], [3.537, 8.619, 6.513], [10.183, 6.94, 3.696], [4.831, 9.992, 8.188]], "Ta": [[10.252, 6.13, 1.808], [2.5, 7.103, 5.943], [1.218, 0.428, 7.088], [9.708, 5.05, 8.944], [1.706, 4.082, 5.641]], "Ti": [[5.095, 3.737, 9.411], [9.734, 5.685, 5.402], [4.789, 7.151, 0.034], [3.387, 8.766, 8.538], [6.89, 4.229, 6.06], [2.04, 9.325, 0.769], [7.79, 9.805, 3.289], [9.559, 8.455, 7.751], [1.297, 6.713, 9.574], [1.779, 3.129, 9.178], [9.392, 3.143, 3.4], [9.784, 1.431, 9.102], [4.636, 10.344, 6.262], [0.656, 1.025, 1.294], [6.283, 2.116, 3.642], [2.633, 1.092, 4.375]]}}, "structure_relaxed_by_dft": {"cubic_cell_side_angstrom": 10.73, "positions_angstrom": {"Nb": [[4.523, 8.756, 3.36], [6.447, 6.36, 8.453], [8.293, 1.001, 6.139], [0.264, 8.693, 3.568], [2.749, 6.207, 2.198], [7.305, 8.009, 5.785], [6.316, 0.405, 8.76], [3.37, 2.842, 1.71], [8.03, 8.845, 0.212]], "O": [[0.116, 9.539, 7.21], [1.848, 2.863, 0.323], [1.991, 0.209, 0.212], [1.045, 4.756, 8.803], [10.024, 0.848, 10.727], [3.692, 8.683, 10.418], [4.531, 2.981, 0.35], [6.046, 9.278, 2.519], [3.232, 9.411, 2.262], [7.996, 5.621, 9.428], [6.163, 0.57, 6.64], [7.663, 2.702, 6.699], [3.156, 0.785, 6.392], [2.273, 7.171, 7.999], [6.006, 4.483, 7.863], [8.211, 9.667, 6.333], [0.002, 4.067, 4.633], [1.106, 0.475, 5.025], [8.154, 0.67, 8.347], [2.199, 1.397, 2.526], [9.538, 9.701, 4.007], [8.22, 4.735, 4.811], [9.139, 9.118, 9.518], [6.687, 10.238, 10.298], [4.021, 10.454, 4.365], [9.222, 7.316, 6.131], [7.079, 0.496, 4.249], [0.957, 1.409, 8.808], [0.58, 10.034, 2.058], [7.677, 7.964, 3.989], [3.669, 4.557, 2.43], [6.565, 7.634, 10.587], [1.102, 8.314, 10.224], [6.578, 6.258, 6.37], [9.17, 4.755, 2.257], [10.364, 6.937, 8.48], [1.471, 2.829, 6.95], [4.595, 7.191, 1.865], [9.413, 4.869, 7.084], [10.63, 5.759, 10.689], [5.956, 2.111, 9.211], [4.824, 7.27, 8.636], [3.211, 5.282, 5.989], [3.365, 7.115, 4.027], [5.37, 5.4, 10.151], [0.887, 5.984, 5.872], [9.078, 7.595, 1.248], [9.611, 3.175, 9.356], [2.237, 10.053, 8.261], [2.777, 6.251, 0.247], [1.264, 7.657, 2.059], [1.379, 8.44, 5.001], [5.654, 8.883, 5.255], [8.32, 10.125, 1.621], [10.055, 1.146, 7.021], [4.697, 1.868, 2.739], [10.394, 2.236, 2.337], [9.126, 1.849, 4.727], [7.564, 2.764, 2.72], [2.698, 2.939, 4.496], [5.795, 3.375, 4.913], [7.478, 7.908, 7.946], [1.186, 5.194, 2.41], [3.438, 3.427, 8.719], [3.596, 8.585, 6.496], [10.181, 6.927, 3.695], [4.834, 9.984, 8.171]], "Ta": [[10.231, 6.129, 1.813], [2.514, 7.07, 5.966], [1.242, 0.464, 7.048], [9.69, 5.042, 8.915], [1.707, 4.052, 5.612]], "Ti": [[5.057, 3.724, 9.395], [9.716, 5.654, 5.377], [4.769, 7.126, 0.035], [3.399, 8.76, 8.528], [6.871, 4.204, 6.055], [2.037, 9.308, 0.792], [7.767, 9.779, 3.28], [9.531, 8.46, 7.725], [1.289, 6.702, 9.57], [1.735, 3.12, 9.179], [9.322, 3.153, 3.385], [9.761, 1.409, 9.065], [4.642, 10.311, 6.233], [0.61, 1.019, 1.289], [6.247, 2.11, 3.639], [2.629, 1.065, 4.321]]}}, "run_times": ["melt and quench on the learned potential PET-MAD-S 1.6 (with VASP's single points, to correct its pressure), 5 runs (97 to 104 atoms): 7,329 to 8,169 s each on 4 vCPUs (AMD EPYC).", "r²SCAN+rVV10 relaxation in VASP, 6 runs (97 to 104 atoms): 628 to 4,035 s each on 16 vCPUs (AMD EPYC, Intel Xeon).", "r²SCAN response to a field in VASP, 4 runs (97 to 104 atoms): 1,615 to 4,540 s each on 16 vCPUs (AMD EPYC, Intel Xeon).", "r²SCAN+rVV10 force constants in VASP, 4 runs (97 to 104 atoms): 649 to 1,058 s each on 16 vCPUs (AMD EPYC, Intel Xeon).", "r²SCAN+rVV10 elastic constants in VASP, 6 runs (97 to 104 atoms): 1,114 to 1,843 s each on 16 vCPUs (AMD EPYC, Intel Xeon).", "HSE06 levels in VASP, 4 runs (97 to 104 atoms): 209 to 495 s each on 16 vCPUs (AMD EPYC).", "r²SCAN optical spectrum in VASP, 4 runs (97 to 104 atoms): 534 to 1,322 s each on 16 vCPUs (AMD EPYC, Intel Xeon).", "melt and quench on the learned potential PET-MAD-S 1.6 (97 atoms): 7,587 s on 4 vCPUs (AMD EPYC).", "r²SCAN response to a field in VASP (again, by damped steps, as the Born charges had missed their sum rule) (97 atoms): 2,931 s on 16 vCPUs (Intel Xeon)."]}